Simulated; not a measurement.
{"formula": "RuP3O9", "space_group": "P2_1/c", "property": "electric field gradients and quadrupole couplings", "method": {"name": "r²SCAN", "program": "dft", "known_error": "In our tests on 74 crystals, none a known magnet or with a U, 83 quadrupole couplings lay typically 10% from the measured ones, but small ones can be far off, and in four salts with nearly degenerate d orbitals Fe's Mössbauer splittings were mostly 1.6 to 3 times too large."}, "notes": ["The gradients are for atoms at rest. Vzz is the tensor's principal value of largest size. A coupling is the size of eQVzz/h, for the isotope's tabulated quadrupole moment Q (Stone, IAEA, INDC(NDS)-0833, 2021). A site's number counts its element's sites in the structure's order.", "The gradients are those of the magnetic state, whose order, uneven filling of the orbitals or slight distortion can give a site a gradient or an asymmetry that the structure's symmetry forbids. Where it makes a site's atoms differ, the largest is given. An NQR line leaves out the hyperfine field of that order, which would split it.", "The remaining notes are on the crystal's structure and ground state.", "A real form can lie above another if it is made at high pressure or temperature. DFT can also misrank two forms, as r²SCAN puts rutile above anatase, and hcp Co above bcc.", "r²SCAN can choose the wrong magnetic order, or give one to a crystal that really has none."], "caution": "The crystal's structure or ground state is in some doubt; see the notes after the results.", "structure": {"cell": {"a": 6.328, "b": 15.426, "c": 8.396, "beta": 106.71}, "sites": [["Ru", "4e", 0.1197, 0.1359, 0.3783], ["P", "4e", 0.1513, 0.0445, 0.7218], ["P", "4e", 0.21, 0.1594, 0.0165], ["P", "4e", 0.4082, 0.614, 0.2031], ["O", "4e", 0.0594, 0.0044, 0.344], ["O", "4e", 0.0667, 0.1488, 0.1293], ["O", "4e", 0.1761, 0.0728, 0.9077], ["O", "4e", 0.1842, 0.2341, 0.9027], ["O", "4e", 0.1863, 0.123, 0.6268], ["O", "4e", 0.1978, 0.6634, 0.1392], ["O", "4e", 0.3609, 0.5172, 0.2506], ["O", "4e", 0.4445, 0.1118, 0.4064], ["O", "4e", 0.4649, 0.1531, 0.1198]], "relaxed_in": "r²SCAN", "starting_structure": "a calculated one from the Materials Project"}, "values": {"sites": {"Ru": {"Vzz_1e21_V_per_m2": -20.3, "asymmetry": 0.12, "isotope": "101Ru", "quadrupole_coupling_size_MHz": 226, "highest_NQR_line_MHz": 67.6}, "P1": {"Vzz_1e21_V_per_m2": -6.46, "asymmetry": 0.55}, "P2": {"Vzz_1e21_V_per_m2": -6.88, "asymmetry": 0.56}, "P3": {"Vzz_1e21_V_per_m2": -7.25, "asymmetry": 0.44}, "O1": {"Vzz_1e21_V_per_m2": 10.2, "asymmetry": 0.44, "Vzz_axis": "at 16° to its shortest bond (to P)", "isotope": "17O", "quadrupole_coupling_size_MHz": 6.3, "highest_NQR_line_MHz": 1.83}, "O2": {"Vzz_1e21_V_per_m2": 10.5, "asymmetry": 0.43, "Vzz_axis": "at 14° to its shortest bond (to P)", "isotope": "17O", "quadrupole_coupling_size_MHz": 6.52, "highest_NQR_line_MHz": 1.89}, "O3": {"Vzz_1e21_V_per_m2": 14.4, "asymmetry": 0.27, "Vzz_axis": "at 20° to its shortest bond (to P)", "isotope": "17O", "quadrupole_coupling_size_MHz": 8.91, "highest_NQR_line_MHz": 2.64}, "O4": {"Vzz_1e21_V_per_m2": 10.9, "asymmetry": 0.2, "Vzz_axis": "towards a neighbouring P", "isotope": "17O", "quadrupole_coupling_size_MHz": 6.72, "highest_NQR_line_MHz": 2.0}, "O5": {"Vzz_1e21_V_per_m2": 9.95, "asymmetry": 0.33, "Vzz_axis": "at 18° to its shortest bond (to P)", "isotope": "17O", "quadrupole_coupling_size_MHz": 6.16, "highest_NQR_line_MHz": 1.81}, "O6": {"Vzz_1e21_V_per_m2": 10.2, "asymmetry": 0.25, "Vzz_axis": "at 16° to its shortest bond (to P)", "isotope": "17O", "quadrupole_coupling_size_MHz": 6.34, "highest_NQR_line_MHz": 1.88}, "O7": {"Vzz_1e21_V_per_m2": 14.1, "asymmetry": 0.32, "Vzz_axis": "at 21° to its shortest bond (to P)", "isotope": "17O", "quadrupole_coupling_size_MHz": 8.72, "highest_NQR_line_MHz": 2.57}, "O8": {"Vzz_1e21_V_per_m2": 10.5, "asymmetry": 0.44, "Vzz_axis": "at 15° to its shortest bond (to P)", "isotope": "17O", "quadrupole_coupling_size_MHz": 6.5, "highest_NQR_line_MHz": 1.88}, "O9": {"Vzz_1e21_V_per_m2": 13.7, "asymmetry": 0.33, "Vzz_axis": "at 23° to its shortest bond (to P)", "isotope": "17O", "quadrupole_coupling_size_MHz": 8.46, "highest_NQR_line_MHz": 2.49}}}, "ground_state": {"method": "r²SCAN", "program": "dft", "energy_above_hull_meV_per_atom": 12, "magnetic_order": "ferromagnetic", "kind_of_order_is_decided_in_this_method": false}, "notes_on_the_results": {"notes": ["By Löwdin's projections, O3's p orbital along the axis of Vzz holds 1.47 electrons, and the two across it 1.81 each on average; O7's p orbital along the axis of Vzz holds 1.48 electrons, and the two across it 1.81 each on average; O9's p orbital along the axis of Vzz holds 1.48 electrons, and the two across it 1.80 each on average. These counts move charge from anions to cations, so they compare only between sites with like neighbours, and to about 0.03 electron. In our tests such counts followed large changes of a gradient, but not always those of about 10%.", "The remaining notes are on the crystal's structure and ground state.", "The crystal lies 12 meV per atom above another structure of this formula, one from the Materials Project in space group P-1.", "The magnetic order is undecided, since the lowest states are too close to rank with confidence.", "The gap depends on the order: in r²SCAN and on the same k-points, another state, with opposed spins and no net moment, has a gap that is 0.07 eV wider.", "Without a U, the gap in r²SCAN of a compound with moments on an open d shell can be several times too narrow.", "The ground state leaves out spin–orbit coupling, which is strong on Ru, and can change or remove the moments, and with them the order and any gap."]}, "run_times": {"this_property": ["r²SCAN single point with electric field gradients (52 atoms, 60 k-points, spin-polarised): 2.1 min on 16 vCPUs (AMD EPYC).", "r²SCAN single point (52 atoms, 60 k-points, spin-polarised): 3.0 min on 16 vCPUs (AMD EPYC).", "Together these used 82 vCPU-minutes."]}}